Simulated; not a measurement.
{"material": "amorphous In₂O₃", "defect": "interstitial Na", "method": "These results are calculated by density functional theory, in the hybrid HSE06 unless a key names another functional. The film is modelled by 6 periodic cells, with no surface, which were chosen from 8 for a low energy and a wide gap. First the learned potential PET-MAD-S 1.6 quenched them from the melt at about 60 K/ps, with springs to keep hot anions from pairing. r²SCAN then aged each by keeping whichever of over 100 local disturbances lowered it, and r²SCAN+rVV10 relaxed it to zero stress. Plain r²SCAN then relaxed its atoms once more. Each site is a random hollow of a cell. The film only relaxes about the defect, and isn't melted or annealed with it, so an impurity that was there during growth may be bonded otherwise. The search can move the defect by a bond or more, and to another place at each charge. Our plane-wave PAW DFT code relaxed each charge at fixed volume and spin, first in r²SCAN (500 eV) from distorted starts and from the neighbouring charges' structures, and then in HSE06 (450 eV) from the best of those, at the k-point (¼, ¼, ¼), with Γ too for the band edges. Spin–orbit coupling and zero-point motion are left out. Charged cells have Kumagai and Oba's correction, and vertical levels that of Gake et al., both in our own code, with the film's dielectric constants from perturbation theory in r²SCAN, at Γ in one to three of its cells.", "known_error": "In our tests, mostly on vacancies, H and main-group guests in oxides and nitrides, a site's thermodynamic level in HSE06 moved by 0.05 eV in VASP at the same structures (root mean square), by 0.2 in a cell four times as large, and by 0.2 with 60% more starts, which moved a mean of six sites by 0.1. Most hardly moved, and a few by 1 eV or more. Those starts moved HSE06's vertical levels by 0.4 eV, and formation energies in both HSE06 and r²SCAN by 0.2, apart from two sites in Si₃N₄. Where we compared them, HSE06's gaps of such cells lay from about 1.5 eV under measured ones (SiO₂ and AlN) to about 1 over (Nb₂O₅), so whether a level near an edge is in a real film's gap isn't settled.", "check_against_measurements": "In HSE06, eleven vertical levels in amorphous oxides were 0.9 eV from measured absorption, photoemission and detrapping energies (root mean square), which misses our bar of 0.6, though an absorption also has the attraction that these leave out. The error in a change was 1.2 eV, against 2.1 for predicting none. HSE06's thermodynamic levels in two silicate glasses failed against redox potentials in melts: under 80% of pairs were in order, and changes were worse than predicting none. A melt compensates each charge and these cells don't, and the errors follow the defect's charge, by about 1 eV for each unit.", "definitions": "A level is the Fermi level at which two relaxed charges are equal in energy, whatever barrier lies between them. A vertical level keeps the atoms of its first charge, and has no attraction between electron and hole. Each method's edges are its own highest filled and lowest empty levels of the same cell with nothing added. They can be tail states, and they and the film's own traps can lie on the miscoordinated atoms that a fast quench leaves. U is the level at which a charge gains an electron less that at which it loses one. It is given only at sites where every carrier is on or beside the defect, and the spin on the Na changes in both steps with no bond between anions made or broken, so its mean needn't be the difference of the mean levels. A carrier counts as spread if under about half of it lies in a sphere of 15 atoms' volume. So small a cell can't hold a shallow, hydrogen-like state. A state with no unpaired electron is spin-restricted. Each method has its own state of each charge, which is the lowest that it found, except that one with a spread carrier has to be 0.7 eV lower to count, and one with a carrier trapped elsewhere 0.5 eV. Charges that weren't tried can be lower, as the film itself can trap further carriers. A bond is any contact within 0.45 Å of the covalent radii's sum that no third atom bridges at over 80°. Formation energies have the Fermi level at the method's own valence edge, and exchange atoms with bcc Na. They leave out what the glass itself gained, where undoing the defect shows a gain. If the Na held all the change, its formal valence would be the charge. An atom's spin or share is that in its Voronoi cell.", "charges_tried": ["+1", "0"], "site": "2 of 6", "place_angstrom": [7.84, 4.89, 10.13], "the_host_cells_atoms_by_number_of_bonds_in_r2scan": {"In": {"5": 19, "6": 22, "7": 1}, "O": {"3": 18, "4": 45}}, "structure_before_relaxing_made_from_the_r2scan_host": {"lattice_angstrom": [[11.011, 0.068, -0.165], [0.068, 11.144, -0.133], [-0.165, -0.133, 11.095]], "positions_angstrom": {"In1": [7.03, -0.02, 6.07], "In2": [4.35, 1.04, 2.38], "In3": [1.5, 3.74, 6.11], "In4": [4.07, 0.59, 5.66], "In5": [9.76, 1.9, 5.85], "In6": [2.06, 3.99, 1.46], "In7": [8.96, 6.76, 9.19], "In8": [4.43, 3.68, 4.16], "In9": [1.28, 1.37, 3.25], "In10": [10.32, 9.56, 10.02], "In11": [4.22, 0.92, 9.65], "In12": [7.34, 2.62, 3.41], "In13": [8.69, 1.76, 9.04], "In14": [-0.02, 4.13, 9.11], "In15": [7.25, 8.34, 1.1], "In16": [4.7, 8.83, 3.57], "In17": [3.18, 4.11, 9.5], "In18": [10.09, 4.4, 3.82], "In19": [7.63, 0.73, 0.72], "In20": [4.25, 5.98, 6.35], "In21": [1.49, 9.85, 4.96], "In22": [9.9, 9.94, 6.85], "In23": [6.92, 6.03, 3.45], "In24": [5.56, 6.45, 9.33], "In25": [1.92, 6.56, 4.07], "In26": [0.68, 6.75, 7.15], "In27": [6.13, 3.58, 0.26], "In28": [6.62, 7.95, 6.31], "In29": [1.81, 6.92, 10.54], "In30": [9.26, 10.92, 3.19], "In31": [5.74, 3.12, 7.5], "In32": [9.79, 3.22, 0.81], "In33": [9.64, 7.81, 4.27], "In34": [10.13, 6.5, 1.19], "In35": [7.06, 9.64, 9.37], "In36": [8.12, 4.97, 6.66], "In37": [1.24, 9.05, 1.87], "In38": [1.43, 0.95, 7.62], "In39": [1.14, 0.89, 10.77], "In40": [4.53, 5.98, 1.22], "In41": [3.15, 8.77, 7.74], "In42": [4.33, 9.76, 0.11], "O43": [5.11, 10.19, 2.05], "O44": [9.52, 5.24, 10.54], "O45": [8.65, 11.01, 9.92], "O46": [2.85, 0.16, 3.95], "O47": [2.54, 7.28, 6.13], "O48": [4.61, 4.86, 8.09], "O49": [2.59, 8.57, 3.64], "O50": [8.52, 7.2, 2.42], "O51": [8.08, 10.14, 1.71], "O52": [0.18, 7.49, 3.02], "O53": [2.35, 1.99, 9.32], "O54": [7.79, 3.33, 7.94], "O55": [5.53, 1.05, 7.16], "O56": [5.88, -0.08, 10.57], "O57": [8.72, 9.61, 4.87], "O58": [3.71, 6.19, 10.29], "O59": [3.35, 0.65, 0.51], "O60": [6.16, 1.99, 1.69], "O61": [5.39, 7.1, 4.83], "O62": [9.91, 8.45, 8.28], "O63": [7.83, 2.53, 10.87], "O64": [9.98, 5.62, 7.68], "O65": [8.27, 4.38, 2.69], "O66": [6.4, 5.63, 0.02], "O67": [8.12, 6.62, 5.2], "O68": [0.27, 2.66, 4.56], "O69": [1.69, 4.87, 7.91], "O70": [3.0, 2.7, 2.93], "O71": [0.55, 10.55, 0.57], "O72": [0.06, 2.7, 7.42], "O73": [5.48, 9.96, 5.2], "O74": [7.41, 9.51, 7.35], "O75": [1.59, 7.82, 8.71], "O76": [5.72, 7.46, 2.23], "O77": [2.99, 4.85, 5.04], "O78": [5.36, 1.8, 4.26], "O79": [8.74, 3.63, 5.21], "O80": [0.32, 10.54, 3.27], "O81": [2.81, 2.13, 6.41], "O82": [2.68, 5.85, 2.25], "O83": [4.92, 7.66, 7.63], "O84": [0.08, 0.13, 6.09], "O85": [0.31, 5.56, 5.18], "O86": [8.73, 0.65, 7.25], "O87": [5.87, 4.4, 5.75], "O88": [5.76, 8.32, 10.48], "O89": [10.94, 4.69, 1.92], "O90": [8.12, 1.07, 4.62], "O91": [10.43, 2.46, 10.0], "O92": [9.04, 1.66, 2.17], "O93": [0.21, 7.83, 0.25], "O94": [3.97, 3.93, 0.47], "O95": [3.68, 10.12, 9.2], "O96": [0.08, 8.41, 5.86], "O97": [0.82, 2.22, 1.38], "O98": [8.41, 8.28, 10.51], "O99": [1.36, 4.76, 10.62], "O100": [7.26, 6.47, 7.96], "O101": [0.39, 10.95, 8.88], "O102": [2.91, 8.42, 0.78], "O103": [5.14, 2.74, 9.5], "O104": [5.55, 4.65, 2.72], "O105": [2.72, 10.44, 6.56], "Na106": [7.84, 4.89, 10.13]}}, "gap_in_hse06_ev": 2.09, "gap_in_r2scan_ev": 1.08, "levels": [{"charges": "+1/0", "above_valence_edge_in_hse06_ev": null, "below_conduction_edge_in_hse06_ev": null, "notes_on_hse06": ["Here there is no value, as a carrier is spread over the cell at charge 0."]}], "states_in_hse06": [{"charge": "+1", "unpaired_electrons": 0, "lowest_of_the_charges_tried_at_fermi_levels": "throughout the gap", "formation_energy_in_r2scan_ev": -3.3, "correction_included_in_hse06_ev": 0.22, "bonds_of_the_added_Na": "O at 2.15, O at 2.19, O at 2.20, O at 2.23, O at 2.65 Å", "unpaired_electrons_tried_in_either_method": [0], "starts": {"HSE06": 1, "r²SCAN": 6}, "largest_force_ev_per_angstrom": 0.009, "relaxed_positions_of_atoms_that_moved_over_0.15_angstrom": {"In7": [9.07, 6.98, 9.06], "In10": [10.36, 9.7, 10.07], "In27": [5.96, 3.53, 0.45], "In32": [9.84, 3.05, 0.87], "In39": [1.3, 0.89, 10.82], "O44": [9.56, 5.46, 10.4], "O62": [9.98, 8.66, 8.31], "O65": [8.18, 4.36, 2.82], "O101": [0.48, 11.08, 9.03], "Na106": [7.72, 4.51, 9.82]}}, {"charge": "0", "unpaired_electrons": 1, "carriers": "some spread over the cell", "bonds_of_the_added_Na": "O at 2.15, O at 2.19, O at 2.20, O at 2.23, O at 2.64 Å", "atoms_with_most_spin": [{"atom": "In33", "spin": 0.02, "from_the_added_atom_angstrom": 6.6, "bonds": "O at 2.11, O at 2.11, O at 2.14, O at 2.15, O at 2.25 Å"}], "unpaired_electrons_tried_in_either_method": [1], "starts": {"HSE06": 2, "r²SCAN": 14}, "largest_force_ev_per_angstrom": 0.01, "relaxed_positions_of_atoms_that_moved_over_0.15_angstrom": {"In7": [9.07, 6.98, 9.06], "In10": [10.36, 9.71, 10.07], "In22": [9.82, 9.9, 6.73], "In27": [5.95, 3.53, 0.46], "In32": [9.84, 3.05, 0.88], "In39": [1.3, 0.9, 10.83], "O44": [9.56, 5.46, 10.4], "O62": [9.99, 8.66, 8.31], "O65": [8.19, 4.36, 2.82], "O101": [0.49, 11.07, 9.03], "Na106": [7.71, 4.51, 9.83]}}]}